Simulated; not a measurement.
{"formula": "NaBe2(BO3)F2", "space_group": "C2", "property": "electronic permittivity and Born charges", "method": {"name": "HSE06 perturbation theory, with the ions held, on the structure from r²SCAN", "program": "dft", "known_error": "In our tests of HSE06 on 19 crystals without moments, the electronic permittivity was typically 2% from the measured one, and at worst 35% too low."}, "notes": ["The indices and the reflectance, at normal incidence, hold well below the gap and above the vibrations, and the polarisability is by Clausius and Mossotti's relation. A single permittivity is a mean over directions, and the single index and the reflectance follow from the mean electronic permittivity. The principal indices are listed lowest first, and the birefringence is their spread.", "Tensors have x along a and y in the plane of a and b, and a Born tensor is that of the atom at its site's listed position, with a row for each direction of the field. An element's sites are numbered in the structure's order.", "The remaining notes are on the crystal's structure and ground state.", "The gap in r²SCAN is typically 20 to 30% too narrow, by our tests."], "caution": "Some of these results are doubtful; see the notes after them.", "structure": {"cell": {"a": 12.523, "b": 8.674, "c": 7.582, "beta": 113.76}, "sites": [["Na", "2a", 0, 0, 0], ["Na", "2a", 0, 0.3972, 0], ["Na", "2b", 0, 0.263, 0.5], ["Na", "2b", 0, 0.8555, 0.5], ["Be", "4c", 0.1805, 0.4866, 0.7985], ["Be", "4c", 0.188, 0.7652, 0.3004], ["Be", "4c", 0.2163, 0.0172, 0.8048], ["Be", "4c", 0.2237, 0.2348, 0.3047], ["B", "4c", 0.2104, 0.7539, 0.9749], ["B", "4c", 0.2258, 0.4958, 0.4844], ["O", "4c", 0.1993, 0.6751, 0.8118], ["O", "4c", 0.2048, 0.6739, 0.1268], ["O", "4c", 0.2205, 0.4139, 0.6354], ["O", "4c", 0.2244, 0.6529, 0.4859], ["O", "4c", 0.2328, 0.9099, 0.991], ["O", "4c", 0.2381, 0.4198, 0.3351], ["F", "4c", 0.0543, 0.4416, 0.7532], ["F", "4c", 0.0642, 0.8259, 0.247], ["F", "4c", 0.0888, 0.0594, 0.6938], ["F", "4c", 0.0963, 0.196, 0.1872]], "relaxed_in": "r²SCAN", "starting_structure": "a measured one from the Crystallography Open Database"}, "values": {"electronic_permittivity": 2.1, "refractive_index": 1.45, "principal_refractive_indices": [1.388, 1.477, 1.478], "birefringence": 0.09, "reflectance_below_the_gap": 0.033, "electronic_polarisability_Å3_per_formula_unit": 6.02, "electronic_permittivity_tensor": [[1.97, 0, -0.1], [0, 2.18, 0], [-0.1, 0, 2.14]], "born_charges_e": [{"site": "Na1", "mean": 1.11, "tensor": [[1.15, 0, 0.07], [0, 1.08, 0], [0.05, 0, 1.11]]}, {"site": "Na2", "mean": 1.11, "tensor": [[1.2, 0, 0.03], [0, 1.02, 0], [0.06, 0, 1.12]]}, {"site": "Na3", "mean": 1.12, "tensor": [[1.16, 0, 0.1], [0, 1.11, 0], [0.05, 0, 1.1]]}, {"site": "Na4", "mean": 1.13, "tensor": [[1.23, 0, 0.04], [0, 1.02, 0], [0.05, 0, 1.14]]}, {"site": "Be1", "mean": 1.82, "tensor": [[1.68, -0.02, -0.13], [-0.01, 1.92, -0.14], [-0.1, 0.15, 1.85]]}, {"site": "Be2", "mean": 1.8, "tensor": [[1.62, -0.12, -0.16], [0.08, 1.91, -0.1], [-0.08, 0.1, 1.87]]}, {"site": "Be3", "mean": 1.78, "tensor": [[1.55, -0.05, -0.15], [0.14, 1.93, -0.1], [-0.13, 0.11, 1.85]]}, {"site": "Be4", "mean": 1.77, "tensor": [[1.55, -0.06, -0.13], [0.01, 1.91, -0.14], [-0.2, 0.13, 1.84]]}, {"site": "B1", "mean": 2.04, "tensor": [[1.06, 0.21, -0.67], [0.27, 2.64, 0.14], [-0.65, 0.08, 2.41]]}, {"site": "B2", "mean": 2.06, "tensor": [[1.17, -0.04, -0.78], [-0.07, 2.71, -0.01], [-0.81, -0.04, 2.29]]}, {"site": "O1", "mean": -1.57, "tensor": [[-1.11, -0.02, 0.51], [-0.01, -1.79, -0.38], [0.53, -0.34, -1.82]]}, {"site": "O2", "mean": -1.57, "tensor": [[-1.06, 0.02, 0.53], [0.06, -1.75, 0.3], [0.49, 0.34, -1.91]]}, {"site": "O3", "mean": -1.59, "tensor": [[-1.22, 0.05, 0.54], [0.12, -1.69, 0.37], [0.51, 0.34, -1.86]]}, {"site": "O4", "mean": -1.58, "tensor": [[-0.79, 0.02, 0.2], [-0.02, -2.35, 0.02], [0.2, 0.03, -1.61]]}, {"site": "O5", "mean": -1.59, "tensor": [[-0.88, -0.23, 0.14], [-0.34, -2.26, -0.09], [0.12, -0.02, -1.62]]}, {"site": "O6", "mean": -1.59, "tensor": [[-1.15, 0.06, 0.59], [0.12, -1.82, -0.28], [0.64, -0.29, -1.79]]}, {"site": "F1", "mean": -1.01, "tensor": [[-1.31, -0.12, -0.1], [-0.11, -0.82, -0.02], [-0.1, -0.08, -0.9]]}, {"site": "F2", "mean": -1.01, "tensor": [[-1.27, 0.15, -0.11], [0.12, -0.85, 0.07], [-0.13, 0.04, -0.91]]}, {"site": "F3", "mean": -0.99, "tensor": [[-1.11, 0.08, -0.2], [0.05, -0.9, 0.07], [-0.2, 0.03, -0.96]]}, {"site": "F4", "mean": -0.99, "tensor": [[-1.1, -0.05, -0.21], [-0.08, -0.9, -0.04], [-0.2, -0.08, -0.97]]}]}, "ground_state": {"method": "r²SCAN", "program": "dft", "energy_above_hull_meV_per_atom": 6, "magnetic_order": "none"}, "notes_on_the_results": {"notes": ["The structure's stability wasn't tested in HSE06. In r²SCAN a vibration at Γ is imaginary, at 41i cm⁻¹."]}, "run_times": {"this_property": ["HSE06 single point (36 atoms, 9 k-points): 44 s on 16 vCPUs (Intel Xeon).", "HSE06 DFPT permittivity and Born charges with their ground state (36 atoms, 9 k-points, further k-points of its own for the field's response): 2.0 min on 16 vCPUs (Intel Xeon).", "Together these used 43 vCPU-minutes."]}}